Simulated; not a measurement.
{"formula": "AgPtTe4", "space_group": "P2/m", "property": "optical response and colour of a metal", "method": {"name": "r²SCAN+rVV10", "program": "dft", "known_error": "In our tests on 21 metals, its reflectance near 633 nm missed the measured one by 4 percentage points in the median, but by 19 to 28 in copper, TiN and AuAl₂, and in an earlier test by 38 in VN."}, "notes": ["The spectrum is that of independent particles, without local fields or spin–orbit coupling. The free electrons' damping isn't calculated, but taken as 0.1 eV. The transitions between bands are smeared by 0.1 eV, and their lifetimes, which would smooth peaks and dips, are left out.", "A reflectance is a flat surface's at normal incidence, and the colour is that of its mirror reflection in daylight. They and ε are means over polarisations. The film is free-standing and has that mean ε, and the sunlight is AM1.5G. The sphere is far smaller than the wavelength, and a value for a range is a mean over photon energy.", "The lowest plasmon is taken as the first energy at which ε₁ rises through zero with an ε₂ under 2, or under 5 if that zero is sharp. The strongest peak of energy loss can lie far higher. Over 8 eV ε₁ often grazes zero, so the plasmon can be many eV wide, and another zero could have counted. Its energy hasn't been tested against measurement."], "values": {"unscreened_plasma_energy_of_free_electrons_eV": 4.09, "least_unscreened_plasma_energy_over_polarisations_eV": 3.31, "polarisation_of_plasmon_and_onset": "in the direction in which the crystal conducts best", "lowest_plasmon_eV": 17.56, "interband_onset_eV": null, "reflectance_percent": {"450 nm": 67, "550 nm": 68, "633 nm": 68, "650 nm": 69}, "permittivity_at_633_nm": {"ε1": -10, "ε2": 27}, "interband_ε2": {"0.5 eV": 74, "0.75 eV": 57, "1 eV": 43, "1.25 eV": 36, "1.5 eV": 32, "2 eV": 26, "3 eV": 9.2, "5 eV": 5.1}, "plasmonic_quality_−ε1/ε2_at_633_nm": 0.37, "colour_CIELAB": {"L*": 86, "a*": -1, "b*": 1, "C*": 1}, "sunlight_absorbed_by_an_opaque_piece_percent": 33, "daylight_through_a_10_nm_film_percent": 19, "width_of_hyperbolic_range_eV": 0.0, "absorption_of_a_small_sphere_in_water_um2_per_um3": {"400 to 700 nm": 16, "700 to 1350 nm": 3.3}, "mean_interband_ε2_from_800_to_2500_nm": 46}, "structure": {"cell": {"a": 5.151, "b": 4.091, "c": 7.375, "beta": 88.16}, "sites": [["Ag", "1a", 0, 0, 0], ["Pt", "1f", 0, 0.5, 0.5], ["Te", "2m", 0.2813, 0, 0.6347], ["Te", "2n", 0.2642, 0.5, 0.1792]], "relaxed_in": "r²SCAN+rVV10", "starting_structure": "a calculated one, made by putting other elements into a structure from the Materials Project or the Crystallography Open Database and relaxing it with the learned potential PET-OMat"}, "ground_state": {"method": "r²SCAN+rVV10", "program": "dft", "energy_above_hull_meV_per_atom": 30, "magnetic_order": "none"}, "notes_on_the_results": {"notes": ["The free electrons' plasma energy is 4.09 eV (4.5 at 39° from a, 4.3 along b and 3.3 at 41° from c). The plasmon is given for light polarised in the direction in which the crystal conducts best. That polarisation's ε₁ first rises through zero at 7.79 eV, but with an ε₂ of 3.5 that is too damped to count as a plasmon. With such a loss a zero counts only if its width is under a fifth of its energy, and this one's width is 6.30 eV. The lowest zero that is sharp, or has little loss, is the plasmon at 17.56 eV.", "For light polarised in the direction in which the crystal conducts best, the ε₂ of the transitions between bands is already over 1 at 0.3 eV, the lowest energy that is looked at, so no onset is given. A clear window, in which it stays under 1 just above the plasmon, is looked for only where the plasmon lies under 5 eV.", "At 633 nm, depending on the polarisation, the reflectance runs from 66 to 71%, a contrast of 6 points by the unrounded values.", "The absorption of a small sphere of it in water has no strong, clear peak between 0.5 and 5 eV, but rises to 85 μm² per μm³ by 5 eV. The sphere's plasmon needs ε₁ near −3.5 and a small ε₂.", "From 4.49 eV to 6.06 eV, ε₁ is negative for one polarisation and positive for another, and that is the widest of several such stretches. But to count as hyperbolic it has to be larger in size than ε₂ in both, and no such range is 0.05 eV wide. Within that stretch it comes nearest at 5.68 eV, where ε is −0.97 + 4.0i along a and 0.53 + 5.4i along b."]}, "run_times": {"this_property": ["r²SCAN+rVV10 single point with independent-particle optics (6 atoms, 384 k-points, 192-point k-mesh for the optics, 100 bands, k·p interpolation between the k-points): 77 s on 4 vCPUs (AMD EPYC)."]}}